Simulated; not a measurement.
{"formula": "MgWO4", "space_group": "P2/c", "property": "the elastic constants, and the bulk, shear and Young's moduli", "method": {"name": "small strains, starting from the crystal as relaxed in BEEF-vdW", "program": "VASP 6.6.1", "run_in": "BEEF-vdW", "as_run": ["VASP strained the relaxed crystal, in BEEF-vdW."], "in_general": "The cell is strained slightly along each independent direction, its atoms are relaxed, and the elastic constants are read from the stresses, in the ground state's own method and magnetic order. The moduli are Hill's means for a dense polycrystal at 0 K. They say how a perfect crystal gives at first, and nothing of when it yields or breaks. Our DFT code, VASP or ABINIT gives the forces and stresses, and our own scripts fit the constants to them. Outside our DFT code they also relax the atoms, and they correct VASP's stress for its cutoff."}, "notes": ["VASP strained the relaxed crystal, in BEEF-vdW."], "values": {"bulk_modulus_in_GPa": 129, "shear_modulus_in_GPa": 54, "Young's_modulus_in_GPa": 143}, "structure": {"cell": {"a": 4.747, "b": 5.78, "c": 4.985, "beta": 90.56}, "sites": [["Mg", "2e", 0, 0.173, 0.25], ["W", "2f", 0.5, 0.682, 0.25], ["O", "4g", 0.2442, 0.125, 0.6006], ["O", "4g", 0.2852, 0.392, 0.0619]], "relaxed_in": "BEEF-vdW", "starting_structure": "a measured one from the Crystallography Open Database"}, "notes_on_the_results": {"notes": ["Elastic constants in GPa (atoms relaxed under strains of about 1%, x along a and y in the plane of a and b): C₁₁ = 205, C₁₂ = 84.7, C₁₃ = 89.8, C₂₂ = 196, C₂₃ = 80.5, C₃₃ = 265, C₄₄ = 58.4, C₅₅ = 82.0, C₆₆ = 31.6, C₁₅ = 10.2, C₂₅ = −4.0, C₃₅ = 18.1, C₄₆ = −21.0.", "A polycrystal, by Hill's mean: bulk modulus 129 GPa, shear modulus 54.3 GPa, Young's modulus 143 GPa, Poisson's ratio 0.32."]}, "run_times": {"this_calculation": ["The learned potential PET-OMat, finite-difference Hessian to precondition DFT's relaxation, 9 runs (12 atoms): 9 to 11 s each on 4 vCPUs, summing to 88 s.", "VASP, BEEF-vdW relaxation in a fixed cell for the elastic constants, 9 runs (12 atoms, 150 k-points): from 2.8 min (2 steps) to 9.3 min (5 steps) on 16 vCPUs, summing to 55 min.", "Together these used 15 vCPU-hours."]}}